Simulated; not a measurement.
{"formula": "Ca2Nb2O7", "space_group": "P2_1", "property": "electronic permittivity and Born charges", "method": {"name": "HSE06 perturbation theory, with the ions held, on the structure from r²SCAN", "program": "dft", "known_error": "In our tests of HSE06 on 19 crystals without moments, the electronic permittivity was typically 2% from the measured one, and at worst 35% too low."}, "notes": ["Those differ slightly, which adds to the error of any difference between the runs, and can by itself fail a check.", "The indices and the reflectance, at normal incidence, hold well below the gap and above the vibrations, and the polarisability is by Clausius and Mossotti's relation. A single permittivity is a mean over directions, and the single index and the reflectance follow from the mean electronic permittivity. The principal indices are listed lowest first, and the birefringence is their spread.", "Tensors have x along a and y in the plane of a and b, and a Born tensor is that of the atom at its site's listed position, with a row for each direction of the field. An element's sites are numbered in the structure's order.", "The structure's stability wasn't tested in HSE06.", "The remaining notes are on the crystal's structure and ground state.", "In a wide-gap oxide of Ti, V, Nb, Ta, Mo or W, the gap in r²SCAN is typically 0 to 15% below the measured edge of absorption, by our tests."], "caution": "Some of these results are doubtful; see the notes after them.", "structure": {"cell": {"a": 7.677, "b": 5.484, "c": 13.432, "beta": 98.31}, "sites": [["Ca", "2a", 0.1398, 0, 0.0661], ["Ca", "2a", 0.23, 0.4196, 0.4144], ["Ca", "2a", 0.2829, 0.9034, 0.6233], ["Ca", "2a", 0.3581, 0.4278, 0.8982], ["Nb", "2a", 0.0323, 0.4177, 0.616], ["Nb", "2a", 0.0784, 0.9368, 0.823], ["Nb", "2a", 0.4119, 0.4411, 0.1742], ["Nb", "2a", 0.4739, 0.9171, 0.382], ["O", "2a", 0.0163, 0.0981, 0.6807], ["O", "2a", 0.05, 0.6866, 0.52], ["O", "2a", 0.0731, 0.206, 0.9047], ["O", "2a", 0.1171, 0.611, 0.7244], ["O", "2a", 0.1358, 0.716, 0.9269], ["O", "2a", 0.1729, 0.3327, 0.1941], ["O", "2a", 0.2225, 0.9837, 0.3899], ["O", "2a", 0.2716, 0.3151, 0.5873], ["O", "2a", 0.3269, 0.0067, 0.8022], ["O", "2a", 0.3664, 0.7328, 0.1149], ["O", "2a", 0.4128, 0.2374, 0.0617], ["O", "2a", 0.4277, 0.5947, 0.3215], ["O", "2a", 0.4608, 0.6849, 0.5213], ["O", "2a", 0.4964, 0.608, 0.7274]], "relaxed_in": "r²SCAN", "starting_structure": "a calculated one from the Materials Project"}, "values": {"electronic_permittivity": 4.18, "refractive_index": 2.04, "principal_refractive_indices": [1.986, 2.062, 2.084], "birefringence": 0.098, "reflectance_below_the_gap": 0.118, "electronic_polarisability_Å3_per_formula_unit": 17.2, "electronic_permittivity_tensor": [[4.34, 0, 0], [0, 4.25, 0], [0, 0, 3.94]], "born_charges_e": [{"site": "Ca1", "mean": 2.64, "tensor": [[2.33, 0, 0.04], [-0.05, 2.74, 0.05], [-0.01, 0.17, 2.86]]}, {"site": "Ca2", "mean": 2.35, "tensor": [[2.46, 0.01, -0.01], [0.02, 2.42, -0.34], [0.01, 0.02, 2.17]]}, {"site": "Ca3", "mean": 2.32, "tensor": [[2.4, 0, -0.01], [0.02, 2.73, 0.2], [-0.01, 0.2, 1.83]]}, {"site": "Ca4", "mean": 2.68, "tensor": [[2.5, 0.01, -0.04], [-0.09, 2.72, 0.29], [0, -0.37, 2.84]]}, {"site": "Nb1", "mean": 6.74, "tensor": [[7.42, -0.6, -0.08], [0.71, 7.17, 0.25], [0.12, -0.65, 5.62]]}, {"site": "Nb2", "mean": 6.41, "tensor": [[7.12, 1.11, -0.03], [-0.29, 5.97, -0.67], [-0.17, 0.19, 6.14]]}, {"site": "Nb3", "mean": 6.29, "tensor": [[7.02, 1.07, 0], [-0.3, 6.1, 0.77], [0.11, 0.04, 5.74]]}, {"site": "Nb4", "mean": 6.61, "tensor": [[7.36, -0.58, 0.07], [0.66, 7.03, -0.18], [-0.14, 0.64, 5.43]]}, {"site": "O1", "mean": -2.8, "tensor": [[-1.8, -0.21, -0.06], [-0.15, -3.61, 1.53], [-0.06, 1.53, -2.99]]}, {"site": "O2", "mean": -2.65, "tensor": [[-1.89, -0.02, 0.04], [-0.1, -3.19, 1.51], [0.05, 1.39, -2.88]]}, {"site": "O3", "mean": -2.24, "tensor": [[-1.54, 0.22, 0.21], [0.19, -2.81, -1.07], [0.18, -0.96, -2.37]]}, {"site": "O4", "mean": -2.43, "tensor": [[-1.49, -0.27, -0.29], [-0.27, -2.95, -1.64], [-0.26, -1.52, -2.86]]}, {"site": "O5", "mean": -2.34, "tensor": [[-1.67, 0.15, -0.12], [0.23, -2.59, 1.09], [-0.03, 0.83, -2.76]]}, {"site": "O6", "mean": -2.76, "tensor": [[-5.37, -0.02, 0.04], [-0.07, -1.47, -0.18], [0.03, -0.03, -1.45]]}, {"site": "O7", "mean": -2.93, "tensor": [[-6.01, -0.01, 0.04], [-0.01, -1.68, -0.04], [0.01, -0.15, -1.09]]}, {"site": "O8", "mean": -2.79, "tensor": [[-4.99, 0.02, -0.02], [0.01, -1.94, -0.06], [0, 0.08, -1.43]]}, {"site": "O9", "mean": -2.8, "tensor": [[-5.38, -0.04, -0.04], [-0.07, -1.42, -0.02], [0.02, -0.14, -1.61]]}, {"site": "O10", "mean": -2.13, "tensor": [[-1.6, 0.25, -0.2], [0.24, -3.17, 0.97], [-0.2, 0.93, -1.63]]}, {"site": "O11", "mean": -2.41, "tensor": [[-1.64, 0.13, 0.16], [0.17, -2.42, -1.12], [0.07, -0.89, -3.16]]}, {"site": "O12", "mean": -2.74, "tensor": [[-1.82, -0.23, 0.04], [-0.16, -3.61, -1.34], [0.05, -1.42, -2.8]]}, {"site": "O13", "mean": -2.61, "tensor": [[-1.91, 0.02, -0.04], [0.11, -3.12, 1.44], [-0.06, 1.31, -2.79]]}, {"site": "O14", "mean": -2.4, "tensor": [[-1.49, 0.26, 0.31], [0.25, -2.91, -1.59], [0.28, -1.42, -2.81]]}]}, "measured": ["Measured: refractive index 1.97 (single crystal, least principal value).", "Measured: refractive index 2.16 (single crystal, middle principal value)."], "ground_state": {"method": "r²SCAN", "program": "dft", "energy_above_hull_meV_per_atom": 0, "magnetic_order": "none"}, "notes_on_the_results": {"notes": ["The field's k-mesh was a little too coarse. So HSE06's response is corrected by two thirds of the change that r²SCAN shows from that mesh to a converged one, since HSE06's electronic permittivity changed by about that share in our tests. Uncorrected, the mean electronic permittivity is 4.15."]}, "run_times": {"this_property": ["HSE06 single point (44 atoms, 6 k-points): 52 s on 16 vCPUs (AMD EPYC).", "HSE06 DFPT permittivity and Born charges with their ground state (44 atoms, 6 k-points): 24 min on 16 vCPUs (AMD EPYC).", "r²SCAN DFPT permittivity and Born charges with their ground state (44 atoms, 6 k-points): 2.6 min on 16 vCPUs (AMD EPYC).", "r²SCAN DFPT permittivity and Born charges with their ground state (44 atoms, 18 k-points, further k-points of its own for the field's response): 73 s on 16 vCPUs (AMD EPYC).", "Together these used 7.7 vCPU-hours."]}}